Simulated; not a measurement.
{"formula": "RuB2", "space_group": "P6_3/mmc", "property": "relaxed structure and formation energy", "method": {"name": "r²SCAN", "program": "dft", "known_error": "On alloys and other crystals with few anions or none in our tests, it missed measured formation enthalpies by 0.05 eV per atom and volumes by 1.5% on average. Its competing phases and elements may have used one too. Put on one zero, their energies agreed within 0.13 meV per atom in nine of ten, but about one magnetic run in fifty ended in another state."}, "notes": ["A learned potential took the relaxation's first steps, and DFT finished it. No distortion of lower symmetry was looked for, except any that an order of spins or orbitals brings, so the crystal may be unstable against one.", "The hull is built from a list of measured and predicted phases of these elements, in the same method. Most of those were relaxed by a learned potential and then loosely by DFT, which in a few left the potential's cell as it was.", "In our tests the cohesive energies of 22 transition metals missed by 0.4 eV per atom on average, and a compound carries its elements' errors in proportion.", "The states at the Fermi level are averaged over about 0.1 eV.", "The formation energy is relative to hcp Ru and α-rhombohedral B."], "structure": {"cell": {"a": 2.913, "c": 7.24}, "sites": [["Ru", "2c", "1/3", "2/3", 0.25], ["B", "4f", "1/3", "2/3", 0.5528]], "relaxed_in": "r²SCAN", "before_relaxation": {"source": "a calculated one from the Alexandria database", "space_group": "P6_3/mmc", "cell": {"a": 2.928, "c": 7.282}, "sites": [["Ru", "2c", "1/3", "2/3", 0.25], ["B", "4f", "1/3", "2/3", 0.5518]]}}, "values": {"formation_energy_eV_per_atom": -0.296, "energy_above_hull_meV_per_atom": 16, "cohesive_energy_eV_per_atom": 6.52, "band_gap_eV": 0.0, "states_at_fermi_level_per_eV_per_atom": 0.35, "unenhanced_sommerfeld_coefficient_mJ_per_K2_per_mol_of_atoms": 0.81, "density_g_per_cm3": 7.66, "volume_Å3_per_atom": 8.87, "magnetic_order": "none", "dimensions_of_bonding": 3, "is_polar": false, "nearest_neighbours_Å": {"B–B": 1.85, "Ru–B": 2.19}, "neighbours": {"Ru": "8 B (2 at 2.19 and 6 at 2.21 Å) and 6 Ru at 2.91 Å", "B": "3 B at 1.85 Å and 4 Ru (1 at 2.19 and 3 at 2.21 Å)"}, "lowest_mixture_of_other_formulas": [{"formula": "Ru2B3", "space_group": "P6_3/mmc", "share_of_atoms": 0.833, "formation_energy_eV_per_atom": -0.357, "structure_is_from": "the Materials Project"}, {"formula": "B", "share_of_atoms": 0.167}], "energy_above_that_mixture_meV_per_atom": 2}, "measured": ["Measured on RuB2 (Pmmn): Sommerfeld coefficient 0.55 mJ/(K² mol of atoms) (from 0.085 to 3 K, from the heat capacity, on a polycrystal).", "Measured on RuB2 (orthorhombic layered, puckered boron honeycomb, Pmmn): band gap 0 eV (metallic, no gap).", "Measured on RuB2 (Pmmn): band gap 0 eV (a metal, no gap).", "Measured on RuB2 (Pmmn): density 7.567 g/cm³ (X-ray).", "Measured on B2Ru (Pmmn): volume 8.97 Å³/atom (diffraction)."], "notes_on_the_results": {"notes": ["The crystal lies 16 meV per atom above another structure of this formula, a measured one (COD 1510818) in space group Pmmn. That structure has a formation energy of −0.312 eV per atom and 9.0 Å³ per atom, and is listed with 6 atoms in its primitive cell. On its own mesh of k-points, that structure's gap is zero in r²SCAN.", "The relaxed crystal is itself among the listed phases, one built by analogy with a form of TcB₂.", "No lower state came from starting with parallel spins."]}, "run_times": {"relaxation_and_ground_state": ["The learned potential PET-MAD, first guess at the structure, which DFT may not use (6 atoms): 11 s on 4 vCPUs (AMD EPYC).", "r²SCAN single point, 5 runs (6 atoms): from 4 s (720 k-points, light settings) to 6 s (720 k-points, spin-polarised, light settings) on 4 vCPUs (AMD EPYC), summing to 28 s.", "r²SCAN relaxation, 2 runs (6 atoms): 7 s (845 k-points, 7 steps) and 9 s (2,023 k-points, 5 steps) on 4 vCPUs (AMD EPYC).", "r²SCAN single point with band energies (6 atoms, 1,176 k-points, bands at 278 k-points): 8 s on 4 vCPUs (AMD EPYC).", "Together these used 4.2 vCPU-minutes."]}}